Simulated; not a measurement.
{"formula": "V2Ni9As", "space_group": "P4/mmm", "property": "Bader charges", "method": {"name": "r²SCAN, with Bader's analysis of the density", "program": "our DFT code", "known_error": "In our tests on over 100 crystals, our DFT code's and VASP's mean charges of an element differed by 0.01 e in the median, and by about 0.3 e at most, in perchlorates, where our DFT code's match a calculation with all the electrons."}, "notes": ["Sites are numbered by element in the order of the structure's list, and are given only where an element's atoms differ by 0.05 e or more.", "A Bader charge is not an oxidation state: in a salt it's usually smaller, and in an alloy it also counts how the atoms share the space.", "Our own script averages the atoms' charges, and gives any maximum of the density on a bond between two like atoms of a non-metal or metalloid to those atoms.", "Electrons between the atoms, as in an electride, count as an atom's unless the density has a maximum there.", "The remaining notes are on the crystal's structure and ground state.", "r²SCAN can give a metal moments that are too large, or that the real one lacks, and can choose the wrong order."], "caution": "The crystal's structure or ground state is in some doubt; see the notes after the results.", "structure": {"cell": {"a": 3.521, "c": 10.678}, "sites": [["V", "2g", 0, 0, 0.3327], ["Ni", "1c", 0.5, 0.5, 0], ["Ni", "2e", 0, 0.5, 0.5], ["Ni", "2h", 0.5, 0.5, 0.3364], ["Ni", "4i", 0, 0.5, 0.1732], ["As", "1a", 0, 0, 0]], "relaxed_in": "r²SCAN", "starting_structure": "a calculated one from the Alexandria database"}, "values": {"mean_charges_e": {"V": 1.16, "Ni": -0.22, "As": -0.29}, "charges_of_unlike_sites_e": {"Ni1": 0.06, "Ni2": -0.37, "Ni3": -0.35, "Ni4": -0.16}, "mean_basin_volumes_Å3": {"V": 9.1, "Ni": 11.1, "As": 14.6}}, "ground_state": {"method": "r²SCAN", "program": "our DFT code", "energy_above_hull_meV_per_atom": 52, "magnetic_order": "ferromagnetic", "kind_of_order_is_decided_in_this_method": false}, "notes_on_the_results": {"notes": ["The remaining notes are on the crystal's structure and ground state.", "The magnetic order is undecided, since the lowest states are too close to rank with confidence."]}, "run_times": {"this_property": ["Our DFT code, r²SCAN single point with Bader charges (12 atoms, 784 k-points, spin-polarised): 93 s on 16 vCPUs (Intel Xeon)."]}}